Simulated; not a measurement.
{"formula": "C13H15N3O8", "space_group": "P-1", "property": "effective masses", "method": {"name": "r²SCAN+rVV10 without spin–orbit coupling or phonons, as the bare bands' conductivity masses, averaged over each edge's carriers at 300 K", "program": "The DFT code and BoltzTraP2 26.3.1"}, "notes": ["A carrier's mass is the harmonic mean over directions.", "The distance to the next band is the least at one k-point, among the states within 0.1 eV of the edge.", "A density-of-states mass gives the effective density of states at 300 K, and can lie under the conductivity mass where a band isn't parabolic.", "Values are capped at 50 mₑ. A heavier mass is only rough, and the interpolation's noise can make it far too light.", "Coordinates of k are in the reciprocal axes of the conventional cell.", "The remaining notes are on the crystal's structure and ground state.", "In a crystal of molecules, the gap in r²SCAN+rVV10 was typically 35 to 45% narrower than by G₀W₀ in our tests."], "caution": "Some of these results are doubtful; see the notes after them.", "structure": {"cell": {"a": 7.826, "b": 9.435, "c": 9.548, "alpha": 89.99, "beta": 89.92, "gamma": 100.88}, "sites": [["C", "2i", 0.0013, 0.1522, 0.3803], ["C", "2i", 0.0133, 0.5316, 0.8139], ["C", "2i", 0.0205, 0.2238, 0.0362], ["C", "2i", 0.0432, -0.0134, 0.6751], ["C", "2i", 0.1444, 0.7518, 0.9266], ["C", "2i", 0.1619, 0.6281, 0.8523], ["C", "2i", 0.1514, 0.4457, 0.1502], ["C", "2i", 0.1672, 0.3233, 0.0735], ["C", "2i", 0.2439, 0.9917, 0.3268], ["C", "2i", 0.29, 0.1331, 0.3808], ["C", "2i", 0.2994, 0.8603, 0.9628], ["C", "2i", 0.3636, 0.8873, 0.2894], ["C", "2i", 0.4701, 0.2188, 0.4177], ["H", "2i", -0.0682, 0.5577, 0.3723], ["H", "2i", 0.032, 0.1274, 0.9783], ["H", "2i", 0.0795, 0.6714, 0.2702], ["H", "2i", 0.0964, 0.7832, 0.5973], ["H", "2i", 0.1387, 0.3645, 0.7648], ["H", "2i", 0.1769, 0.0357, 0.6991], ["H", "2i", 0.2144, 0.4105, 0.4534], ["H", "2i", 0.2656, 0.5226, 0.1821], ["H", "2i", 0.2891, 0.6077, 0.824], ["H", "2i", 0.2955, 0.3063, 0.0442], ["H", "2i", 0.3045, 0.5643, 0.4997], ["H", "2i", 0.4034, 0.3779, 0.654], ["H", "2i", 0.4507, 0.3026, 0.7836], ["H", "2i", 0.4326, 0.9501, 0.6597], ["H", "2i", 0.4509, 0.0992, 0.0317], ["O", "2i", 0.1898, 0.5035, 0.485], ["O", "2i", 0.2872, 0.9821, 0.0043], ["O", "2i", 0.2987, 0.7629, 0.2554], ["O", "2i", 0.3775, 0.3691, 0.7537], ["O", "2i", 0.3953, 0.8368, 0.6054], ["O", "2i", 0.4487, 0.8184, 0.9457], ["O", "2i", 0.4713, 0.0672, 0.7102], ["O", "2i", 0.4793, 0.3401, 0.4685], ["N", "2i", 0.0334, 0.407, 0.7308], ["N", "2i", 0.0769, 0.9348, 0.3008], ["N", "2i", 0.1654, 0.2093, 0.4073]], "relaxed_in": "r²SCAN+rVV10", "starting_structure": "a measured one from the Crystallography Open Database"}, "values": {"electron_mass_mₑ": 22, "electron_masses_by_direction_mₑ": {"at 19° from a": 9.4, "at 19° from the normal to the ab plane": "over 50", "at 3° from the normal to the ac plane": "over 50"}, "electron_density_of_states_mass_mₑ": 12, "effective_density_of_conduction_states_at_300_K_per_cm3": 1e+21, "conduction_bottom_at": "zone-boundary point k = (0.5, 0, 0.5)", "distance_to_the_next_conduction_band_eV": 0.02, "hole_mass_mₑ": 8.1, "hole_masses_by_direction_mₑ": {"at 6° from a": 4.6, "at 16° from the normal to the ac plane": 7.9, "at 16° from the normal to the ab plane": 38}, "hole_density_of_states_mass_mₑ": 6.6, "effective_density_of_valence_states_at_300_K_per_cm3": 4.2e+20, "valence_top_at": "zone-boundary point k = (0.5, −0.5, 0.5)", "distance_to_the_next_valence_band_eV": 0.0}, "ground_state": {"method": "r²SCAN+rVV10", "program": "dft", "energy_above_hull_meV_per_atom": 184, "magnetic_order": "none"}, "notes_on_the_results": {"notes": ["Electrons, whose edge lies at the zone-boundary point k = (0.5, 0, 0.5): 9.38 mₑ at 19° from a, 50 at 19° from the normal to the ab plane and 120 at 3° from the normal to the ac plane, with a harmonic mean of 22.2. Their density-of-states mass, with all bands and valleys, is 11.8 mₑ. At the edge's own wavevector, the next band lies 0.09 eV higher. Among the states within 0.1 eV of the edge, that vertical distance falls to about 0.02 eV.", "HSE06 puts the conduction bottom at zone-boundary point k = (0, 0.5, 0.5), so the electrons' masses may differ from these.", "HSE06 puts the valence top at Γ, so the holes' masses may differ from these.", "The remaining notes are on the crystal's structure and ground state.", "Its volume ends 7% smaller than in the measured structure from which it began. The calculation leaves out thermal and zero-point expansion."], "on_the_method": {"known_error": "We have no test on crystals of molecules or on bands as narrow as its electrons' and holes', whose masses depend strongly on the functional, and whose real carriers often hop as small polarons."}}, "run_times": {"this_property": ["r²SCAN+rVV10 single point with band energies, 5 runs (78 atoms, 16 k-points): from 37 s (bands at 46 k-points) to 2.6 min (bands at 320 k-points) on 16 vCPUs (Intel Xeon), summing to 7.4 min.", "BoltzTraP2, band interpolation and Boltzmann transport (78 atoms, 11 bands, 353 irreducible k-points): 5 s on 4 vCPUs (Intel Xeon).", "Together these used 2.0 vCPU-hours."]}}